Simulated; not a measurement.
{"material": "amorphous Hf₃₁Y₂₉Zr₂₆Al₁₄ oxide", "family": "amorphous high-κ oxides", "design": {"base": "Hf", "second": "Zr", "second_percent": 26, "third": "Al", "third_percent": 14, "fourth": "Y", "fourth_percent": 29, "nitrogen": 0}, "nominal_atomic_percent": {"Al": 5.03, "Hf": 11.13, "O": 64.09, "Y": 10.41, "Zr": 9.34}, "method": "One cell of this glass, which learned potentials quenched from the melt and DFT then relaxed. One cell's values scatter about the glass's. Springs kept the hot anions from pairing. So fast a quench leaves more disorder than a real glass has, and the composition may really crystallise or unmix. VASP then calculated the cells in r²SCAN+rVV10 at one k-point, without spin. A learned potential proposes how the ions follow a strain or a field, and directions in which it slides are pinned. That can leave one cell's modulus a fifth too high. The moduli are Voigt's averages, an upper bound. Neighbours are counted within 1.32 times the cation's usual distance to its three nearest anions, and their means are over the cations. The mean bond length averages each kind of bond's median. The formation energy is from the elements' crystals and molecules, with no correction. The electrons' responses are plain r²SCAN's. The spectrum is of independent electrons on a finer mesh, with the empty bands raised by HSE06's shift. Tauc's line is fitted where α is 30,000 to 200,000 per cm, and no gap is given where it ends well below the cells' lowest transitions. The index is at 633 nm, from ε∞ in a finite field, with that spectrum's dispersion.", "check_against_measurements": {"summary": "Against measurements on dense films and bulk glasses of oxides and oxynitrides, this method's mean error, and its root-mean-square error in a change, were: density 1% low and 5% (45 cases); Young's modulus 18% low and 21% (29 cases); index 1% high and 3% (34 cases); dielectric constant κ 3% low and 37% (76 cases); Tauc gap 13% low and 23% (31 cases, and 1 with no value). Over amorphous materials of all sorts, they were 1% high and 2% for 50 bond lengths, and 1% high and 13% for 53 coordination numbers. No formation energy or thermal conductivity was compared.", "properties": {"density": {"bar": "met", "least_change_taken_as_resolved": "12%"}, "Young's modulus": {"bar": "missed, with an error in a change of 21% (23% among films), against a bar of 11% and 64% for predicting no change", "least_change_taken_as_resolved": "26%"}, "refractive index": {"bar": "missed, with an error in a change of 4.1% among films, against a bar of 3.5% and 19% for predicting no change", "least_change_taken_as_resolved": "7%"}, "dielectric constant κ": {"bar": "missed, with an error in a change of 37% (45% among films), against a bar of 15% and 90% for predicting no change", "least_change_taken_as_resolved": "57%"}, "Tauc gap": {"bar": "missed, with an error in a change of 23%, against a bar of 9% and 39% for predicting no change", "least_change_taken_as_resolved": "26%"}, "mean bond length": {"bar": "missed, with an error in a change of 2.7% among films, against a bar of 2% and 22% for predicting no change", "least_change_taken_as_resolved": "4%"}, "mean coordination number": {"bar": "missed, with an error in a change of 13% (15% among films), against a bar of 10% and 69% for predicting no change", "least_change_taken_as_resolved": "17%"}}}, "atoms_in_the_cell": {"Al": 5, "Hf": 12, "O": 63, "Y": 9, "Zr": 9}, "density_g_per_cm3": 6.552, "youngs_modulus_gpa": 105.671, "mean_coordination": 6.057, "mean_bond_length_angstrom": 2.142, "formation_energy_ev_per_atom": -3.685, "static_dielectric_constant": 23.756, "refractive_index": 2.036, "tauc_gap_ev": 5.45, "bulk_modulus_gpa": 110.917, "shear_modulus_gpa": 39.394, "electronic_dielectric_constant": 4.025, "hse06_gap_between_levels_at_gamma_ev": 5.134, "failures": [], "structure_from_the_learned_potential": {"cubic_cell_side_angstrom": 10.783, "positions_angstrom": {"Al": [[10.709, 6.484, 10.64], [7.356, 8.54, 9.517], [8.456, 0.69, 6.321], [5.739, 6.289, 7.946], [8.27, 6.201, 7.325]], "Hf": [[7.12, 0.033, 2.253], [6.026, 2.72, 0.583], [4.347, 2.52, 3.661], [5.792, 5.737, 4.541], [9.462, 5.768, 4.424], [0.499, 6.131, 7.549], [10.355, 0.666, 2.81], [3.348, 1.609, 8.548], [0.26, 2.361, 8.198], [7.818, 2.736, 3.819], [4.744, 10.457, 0.025], [7.411, 8.604, 4.945]], "O": [[6.648, 0.654, 0.362], [2.55, 6.728, 7.613], [4.472, 1.701, 10.322], [7.155, 7.643, 0.245], [6.069, 10.005, 5.436], [1.638, 8.707, 9.836], [7.321, 8.932, 2.993], [9.736, 3.115, 9.505], [0.222, 0.19, 4.747], [8.138, 2.986, 1.141], [5.237, 7.719, 4.757], [4.673, 6.469, 9.329], [1.143, 4.178, 7.392], [0.034, 5.107, 3.184], [8.577, 9.776, 9.299], [3.929, 2.875, 1.752], [6.996, 2.681, 9.528], [7.654, 2.225, 5.687], [0.316, 9.555, 2.318], [0.871, 7.042, 1.298], [6.058, 4.705, 0.202], [2.731, 10.758, 0.777], [9.456, 6.111, 8.711], [9.963, 8.074, 10.522], [4.709, 1.302, 7.047], [5.864, 9.481, 9.335], [7.837, 4.777, 3.833], [1.126, 5.874, 9.544], [10.744, 1.748, 1.068], [9.423, 7.706, 3.986], [1.934, 2.523, 9.727], [5.499, 3.681, 4.825], [3.655, 10.383, 8.85], [4.05, 3.556, 8.202], [4.405, 8.454, 7.213], [9.535, 5.45, 0.694], [1.184, 6.78, 5.455], [7.039, 4.977, 7.883], [7.131, 7.49, 8.058], [2.489, 9.406, 5.301], [3.52, 5.673, 4.471], [4.843, 5.833, 6.522], [6.228, 1.972, 2.715], [9.818, 1.552, 6.97], [4.014, 8.439, 0.218], [7.517, 6.649, 5.603], [8.782, 9.738, 5.866], [1.918, 1.455, 7.08], [2.873, 8.052, 2.811], [5.194, 10.18, 1.972], [9.66, 5.508, 6.355], [2.709, 2.886, 4.796], [5.754, 6.191, 2.632], [0.034, 8.271, 7.395], [1.439, 3.978, 1.183], [9.789, 2.729, 3.379], [8.907, 10.508, 1.347], [3.496, 5.769, 0.914], [8.396, 0.691, 3.685], [7.202, 0.609, 7.612], [1.613, 1.34, 2.975], [0.022, 0.531, 9.266], [3.961, 0.701, 4.251]], "Y": [[6.351, 2.775, 7.419], [9.171, 8.292, 1.731], [4.352, 9.419, 3.757], [2.147, 5.792, 2.639], [0.175, 8.841, 5.258], [8.722, 1.147, 10.18], [2.841, 4.677, 9.971], [8.163, 4.595, 9.935], [3.101, 4.305, 6.346]], "Zr": [[2.102, 1.909, 1.068], [1.921, 8.807, 1.228], [5.508, 10.28, 7.38], [3.431, 8.195, 9.0], [2.066, 0.879, 5.076], [5.355, 6.569, 0.754], [3.251, 7.374, 5.771], [10.222, 3.742, 1.645], [10.553, 9.359, 9.06]]}}, "structure_relaxed_by_dft": {"cubic_cell_side_angstrom": 10.753, "positions_angstrom": {"Al": [[10.666, 6.477, 10.601], [7.35, 8.514, 9.479], [8.433, 0.683, 6.335], [5.723, 6.291, 7.911], [8.26, 6.182, 7.309]], "Hf": [[7.109, 0.024, 2.224], [5.982, 2.712, 0.585], [4.334, 2.521, 3.648], [5.791, 5.701, 4.533], [9.444, 5.735, 4.427], [0.502, 6.133, 7.535], [10.333, 0.657, 2.799], [3.34, 1.6, 8.516], [0.263, 2.388, 8.208], [7.806, 2.712, 3.793], [4.727, 10.421, 0.019], [7.389, 8.561, 4.928]], "O": [[6.618, 0.651, 0.341], [2.547, 6.708, 7.574], [4.432, 1.686, 10.302], [7.143, 7.605, 0.228], [6.065, 9.994, 5.414], [1.634, 8.688, 9.811], [7.306, 8.904, 2.978], [9.717, 3.144, 9.534], [0.206, 0.213, 4.751], [8.1, 2.979, 1.161], [5.261, 7.696, 4.75], [4.665, 6.452, 9.3], [1.152, 4.178, 7.394], [0.022, 5.078, 3.167], [8.559, 9.757, 9.241], [3.919, 2.897, 1.734], [6.965, 2.685, 9.506], [7.638, 2.198, 5.665], [0.316, 9.504, 2.369], [0.842, 7.026, 1.306], [6.012, 4.691, 0.211], [2.718, 10.714, 0.783], [9.438, 6.118, 8.705], [9.934, 8.073, 10.482], [4.691, 1.297, 7.012], [5.84, 9.431, 9.311], [7.808, 4.751, 3.841], [1.135, 5.884, 9.522], [10.725, 1.731, 1.059], [9.373, 7.668, 3.985], [1.923, 2.518, 9.693], [5.475, 3.653, 4.851], [3.637, 10.347, 8.82], [4.057, 3.543, 8.191], [4.41, 8.416, 7.184], [9.494, 5.46, 0.705], [1.176, 6.748, 5.411], [7.018, 4.976, 7.869], [7.119, 7.485, 8.011], [2.488, 9.387, 5.287], [3.525, 5.648, 4.45], [4.832, 5.814, 6.496], [6.202, 1.964, 2.701], [9.768, 1.564, 7.004], [3.994, 8.408, 0.224], [7.514, 6.606, 5.597], [8.75, 9.714, 5.85], [1.904, 1.482, 7.063], [2.879, 8.02, 2.826], [5.184, 10.132, 1.955], [9.645, 5.466, 6.36], [2.687, 2.888, 4.758], [5.738, 6.167, 2.627], [0.051, 8.255, 7.352], [1.433, 3.968, 1.165], [9.777, 2.713, 3.365], [8.895, 10.476, 1.317], [3.464, 5.781, 0.91], [8.376, 0.682, 3.651], [7.178, 0.614, 7.625], [1.622, 1.322, 2.964], [0.041, 0.547, 9.256], [3.965, 0.705, 4.237]], "Y": [[6.33, 2.784, 7.388], [9.154, 8.242, 1.727], [4.355, 9.397, 3.752], [2.124, 5.755, 2.644], [0.179, 8.82, 5.202], [8.677, 1.139, 10.12], [2.844, 4.665, 9.946], [8.107, 4.605, 9.935], [3.099, 4.277, 6.33]], "Zr": [[2.09, 1.9, 1.049], [1.92, 8.77, 1.236], [5.498, 10.246, 7.352], [3.419, 8.164, 8.967], [2.057, 0.885, 5.061], [5.324, 6.568, 0.755], [3.244, 7.348, 5.731], [10.182, 3.723, 1.613], [10.539, 9.351, 9.02]]}}, "run_times": ["melt and quench on the learned potential PET-MAD-S 1.6, 6 runs (98 to 103 atoms): 6,824 to 12,805 s each on 4 vCPUs (AMD EPYC).", "r²SCAN+rVV10 relaxation in VASP, 6 runs (98 to 103 atoms): 237 to 653 s each on 16 vCPUs (AMD EPYC, Intel Xeon).", "r²SCAN response to a field in VASP, 4 runs (98 to 103 atoms): 866 to 2,305 s each on 16 vCPUs (AMD EPYC, Intel Xeon).", "r²SCAN+rVV10 force constants in VASP, 4 runs (98 to 103 atoms): 477 to 1,071 s each on 16 vCPUs (AMD EPYC, Intel Xeon).", "r²SCAN+rVV10 elastic constants in VASP, 6 runs (98 to 103 atoms): 825 to 1,322 s each on 16 vCPUs (AMD EPYC, Intel Xeon).", "HSE06 levels in VASP, 4 runs (98 to 103 atoms): 196 to 345 s each on 16 vCPUs (AMD EPYC, Intel Xeon).", "r²SCAN optical spectrum in VASP, 4 runs (98 to 103 atoms): 607 to 1,011 s each on 16 vCPUs (AMD EPYC)."]}